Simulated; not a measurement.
{"formula": "Ba2Ta6O15(TeO3)2", "space_group": "C2/m", "property": "barrier to an ion's migration", "of": {"ion": "Ba", "charge": 2, "mechanism": "interstitial", "path": "the easiest"}, "method": {"name": "HSE06 in a supercell, on paths from nudged elastic bands in the learned potential PET-MAD", "program": "The DFT code, with UPET 0.3.1 and ASE 3.30 for the paths", "known_error": ""}, "notes": ["The barrier is the least energy, above the lowest form of one isolated interstitial, at which the hops that were found join into an endless path. The energy to make the interstitial, its binding to other defects, and zero-point motion are left out.", "The supercell has 93 atoms and repeats every 9.6 Å, with the crystal's lattice held. The interstitial is made by adding Ba²⁺, against a uniform background charge, so no polaron goes with it. The lattice is r²SCAN's, and HSE06's own could give another barrier. The potential has no notion of charge, so its own energies may be those of another charge.", "The potential's own figures, the hops' lengths and the size corrections come from structures that the learned potential PET-MAD relaxed and DFT didn't. The potential was trained on r²SCAN, and has no notion of charge.", "Each energy has its own size correction, for the strain between the defect and its periodic copies, which the potential finds in a cell of 279 atoms.", "HSE06 samples the supercell's whole zone with one special k-point.", "The search follows a limited number of forms and hops, and can miss a lower path.", "Fixed settings of the search for hops, unless a run says otherwise: BFGS relaxes the defect's forms to 0.015 eV/Å or for 150 steps, whichever comes first. Each hop is first relaxed halfway along, in up to 5 of the roomiest ways past the atoms in between. Only hops that may bear on a barrier, and a few more, get a band, by one of those ways. Another way gets one only if its middle lies below that band's top, so a lower way can be missed. A band starts with 5 to 9 images between its ends, and has springs of 1 eV/Å² and the improved tangent. FIRE moves it to 0.3 eV/Å or for 25 steps, and then, with its top image climbing and looser limits for the others, to 0.04 eV/Å or for 80 steps. A band that passes a resting place is split there. A top image that hasn't settled is then moved on its own, by BFGS. A hop is given up if its ends relax to other places, if over 0.12 eV/Å is left on its top image, or if an atom jumps over 2.2 Å between images. In a larger cell BFGS relaxes each form and saddle to 0.01 eV/Å or for 110 steps, with a saddle kept from moving along its unstable mode, or along its band if none is found. It counts as lost there if its fastest atom's distance to one of its 4 nearest neighbours changes by over 0.3 Å. Any band still running 120 minutes into the search is stopped, and so is any relaxation at 180 minutes.", "Fixed settings of the denser bands in PET-MAD: up to 12 hops that still have no saddle, and may decide the easiest path or the barrier that was asked for, get such bands from two starts, and keep the lower. Those have 7 to 35 images between their ends, whatever number the run has set, and springs of 5 eV/Å². FIRE moves them whole for up to 250 steps, and only then do their top images climb, by BFGS. They are given up 220 minutes into the search, and in this potential the search's other two limits on time are 180 minutes longer than usual.", "Fixed settings of DFT's correction of a hop: it takes up to 10 quasi-Newton steps, which start from the potential's force constants and move no atom over 0.2 Å. They end once the next is predicted to change the energy by under 0.02 eV, or 0.06 after the last that is allowed, and that change is added. A saddle whose first forces reach 0.15 eV/Å (rms) is also tested by a step off it, if any step is left. HSE06 takes its own such steps after the semilocal functional's, from that one's geometry and force constants wherever it has settled the cell.", "The values leave out spin–orbit coupling.", "The remaining notes are on the crystal's structure and ground state.", "In a wide-gap oxide of Ti, V, Nb, Ta, Mo or W, the gap in r²SCAN is typically 0 to 15% below the measured edge of absorption, by our tests."], "caution": "Some of these results are doubtful; see the notes after them.", "values": {"barrier_eV": 5.52, "path_crosses_the_crystal": "along b", "hops_calculated_in_DFT": [{"between": "two like interstitial sites", "length_Å": 5.69, "direction": "along b", "saddle_above_the_lowest_form_eV": 5.52}], "neighbours_of_the_moving_ion": {"at_the_limiting_saddle": "4 O at 2.38 to 2.53 Å, 1 more O at 2.81 Å and 4 Ta at 2.96 to 3.24 Å", "nearest_other_atom_there": "O at 3.07 Å", "nearest_O_there_had_they_not_moved": "1.80 to 2.27 Å"}, "size_correction_in_the_barrier_eV": 0.03, "by_the_learned_potential_alone": {"barrier_eV": 5.63, "energies_along_the_limiting_hop_without_size_correction_eV": [0.0, 1.41, 5.59, 3.38, 1.61, 1.22, 1.67, 3.4, 5.6, 1.45, 0.0], "limiting_hop_bows_by_Å": 2.6}}, "structure": {"cell": {"a": 16.751, "b": 5.694, "c": 9.613, "beta": 96.77}, "sites": [["Ba", "4i", 0.1372, 0, 0.5283], ["Ta", "4i", 0.0996, 0, 0.9192], ["Ta", "4i", 0.3236, 0, 0.8264], ["Ta", "4i", 0.4793, 0, 0.3355], ["Te", "4i", 0.2748, 0, 0.2481], ["O", "2a", 0, 0, 0], ["O", "4h", 0, 0.2791, 0.5], ["O", "4i", 0.2093, 0, 0.8479], ["O", "4i", 0.358, 0, 0.3975], ["O", "4i", 0.4181, 0, 0.721], ["O", "8j", 0.066, 0.2412, 0.7792], ["O", "8j", 0.1454, 0.2487, 0.0536], ["O", "8j", 0.218, 0.2404, 0.3307]], "relaxed_in": "r²SCAN", "starting_structure": "a measured one from the Crystallography Open Database"}, "ground_state": {"method": "r²SCAN", "program": "dft", "energy_above_hull_meV_per_atom": 0, "magnetic_order": "none"}, "notes_on_the_results": {"notes": ["As the potential relaxes it, without DFT, the interstitial is at (0.50, 0.00, 0.00), with 12 O at 2.78 to 2.83 Å and 8 Ta at 3.32 to 3.51 Å.", "The search tries no hop longer than 6.3 Å, and the 5.52 eV hop is nearly that long, so it may have missed a lower path. As the potential relaxes it, the path of the 5.52 eV hop bows 2.6 Å, so there may be other ways between its ends, which weren't followed.", "In the potential, and before any correction for the cell's size, the limiting hop has a resting place on the way, 4.38 eV below the saddle.", "For comparison, r²SCAN by the DFT code puts the limiting saddle 5.56 eV above the same form of the interstitial, with the same correction for the cell's size, where HSE06 has 5.52.", "On the interstitial as r²SCAN had relaxed it, HSE06 found forces of 0.18 eV/Å (rms), and took 1 step, which moved atoms by up to 0.02 Å. On the saddle as r²SCAN had relaxed it, HSE06 found forces of 0.19 eV/Å (rms), and took 1 step, which moved atoms by up to 0.07 Å.", "The potential's own barrier is rough, as any over 3 eV is, since a potential learns few cells that are so squeezed.", "In the supercell the potential has 5.60 eV for the saddle that limits its own easiest path, and on the same structures, with no atom moved, a second potential, PET-OMat, has 5.28 eV."]}, "run_times": {"this_property": ["HSE06 single point, 6 runs: from 22 s (31 atoms, 9 k-points) to 2.1 min (94 atoms, 1 k-point, charged cell) on 16 vCPUs, summing to 8.8 min.", "r²SCAN single point, 5 runs: from 25 s (31 atoms, 9 k-points) to 72 s (94 atoms, 1 k-point, charged cell) on 4 vCPUs (Intel Xeon), summing to 5.0 min.", "The learned potential PET-MAD, relaxations and nudged elastic bands for an interstitial's hops, then single points of the smaller cell in PET-OMat (94 atoms, at least 1 path, minima and saddles relaxed again with 280 atoms): 45 min on 16 vCPUs (AMD EPYC).", "The learned potential PET-MAD, finite-difference Hessian to precondition DFT's steps, 2 runs (94 atoms): 2.2 to 2.3 min each on 4 vCPUs (AMD EPYC).", "Together these used 15 vCPU-hours."]}}